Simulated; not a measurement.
{"formula": "SrNb2O4", "space_group": "Pbcm", "property": "vacancy", "of": {"defect": "Nb vacancy", "site": ["Nb", "4d", 0.1572, 0.7472, 0.25], "charge": 0}, "method": {"name": "r²SCAN supercell, relaxed in a fixed cell", "program": "dft", "known_error": "In 25 pure metals the vacancy's energy was 0.3 eV from the measured one on average and up to 1.1 eV off, and five vacancies other than O's in compounds with a gap were 0.2 to 1.1 eV too low; no alloy or metallic compound was checked, and of magnetic compounds only two oxides, whose O vacancies were 0.3 and 0.9 eV too high."}, "notes": ["It is in a supercell of 112 atoms that repeats every 11.8 Å.", "In the compound the chemical potential of Nb is at most its element's, and wherever it is lower, the vacancy costs less by as much.", "Only the neutral defect was calculated, though in a crystal with a gap a charged one may cost less.", "An element's sites are numbered in the order in which the structure lists them.", "The remaining notes are on the crystal's structure and ground state.", "The gap in r²SCAN is typically 20 to 30% too narrow, by our tests."], "caution": "Some of these results are doubtful; see the notes after them.", "structure": {"cell": {"a": 5.092, "b": 12.537, "c": 5.879}, "sites": [["Sr", "4d", 0.1987, 0.0036, 0.25], ["Nb", "4c", 0.3454, 0.25, 0], ["Nb", "4d", 0.1572, 0.7472, 0.25], ["O", "4d", 0.4876, 0.6461, 0.25], ["O", "4d", 0.4886, 0.8507, 0.25], ["O", "8e", 0.0093, 0.1445, 0.5044]], "relaxed_in": "r²SCAN", "starting_structure": "a calculated one from the Materials Project"}, "values": {"formation_energy_with_its_atom_put_in_its_element_eV": 3.69, "the_same_with_no_atom_moved_eV": 5.77, "element_as": "bcc Nb (space group Im-3m)", "change_of_net_moment_muB": 1.0}, "ground_state": {"method": "r²SCAN", "program": "dft", "energy_above_hull_meV_per_atom": 0, "magnetic_order": "none"}, "notes_on_the_results": {"notes": ["Of the sites that DFT relaxed, the cheapest is Nb2.", "Relaxing moves the nearest atoms: 6 O by 0.09 to 0.24 Å outwards.", "The crystal's gap in r²SCAN is 1.34 eV, and the vacancy leaves 4.0 empty states in it, about 0.5 eV above the valence band (from 0.3 to 0.8 eV in this cell). Further empty levels lie down to about 0.2 eV under the conduction band.", "Many real oxides, nitrides and halides trap a hole on one or two anions beside a cation's vacancy, and a functional without exact exchange tends to spread it. So such a vacancy's empty levels may lie much deeper in the gap, and nothing here shows that it is a shallow acceptor.", "A learned potential (PET-OMat) gave DFT its first guesses, and found no other low minimum by pushing the atoms around this vacancy. 19 further starting structures for DFT had a new bond or two between the vacancy's anions, or one anion moved into the empty site. One of the first kind gave the lowest form, though those anions moved apart again. Also relaxed: Nb2 from its first guess, 0.03 eV higher (its largest move is Sr's 0.27 Å); Nb1, 0.26 eV higher (its largest move is O's 0.26 Å)."]}, "run_times": {"this_property": ["The learned potential PET-OMat, relaxations of a supercell with a vacancy (111 atoms, 2 defect positions): 97 s on 16 vCPUs (AMD EPYC).", "r²SCAN relaxation in a fixed cell, 43 runs (6 k-points): from 51 s (112 atoms, 5 steps) to 4.5 min (111 atoms, spin-polarised, 14 steps) on 16 vCPUs (AMD EPYC), summing to 94 min.", "r²SCAN single point, 48 runs: from 9 s (28 atoms, 108 k-points) to 5.0 min (111 atoms, 3×3×3 k-mesh, spin-polarised) on 16 vCPUs (AMD EPYC), summing to 66 min.", "r²SCAN single point (28 atoms, 24 k-points): 17 s on 4 vCPUs (AMD EPYC).", "Together these used 43 vCPU-hours.", "Its runs, timed or not, include those on the perfect crystal, but not any shared ones behind its element's energy."]}}